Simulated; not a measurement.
{"conductor": "Mo (bcc)", "grain_boundary": "asymmetric 22.6° boundary (13 -11 3)/(7 13 -9) (Σ13)", "series": ["Asymmetric high-angle grain boundaries in Mo (bcc)", "The asymmetric 22.6° boundary (13 -11 3)/(7 13 -9) (Σ13) in cubic conductors"], "method_of_the_energies": "Plane-wave PAW DFT in our DFT code, at 0 K, without vibrations or spin–orbit coupling. The periodic cell has 349 atoms, and two boundaries about 16 Å apart, which an inversion makes alike. r²SCAN relaxed its atoms (to 0.015 eV/Å, on a coarser mesh, and without the program's test for saddles) and its third vector. The energies are single points on a mesh of 12 k-points in the whole zone, in a single layer along the normal, with a Gaussian smearing of 0.15 eV extrapolated to none, and with the search for lower electronic states on. Those in PBEsol and RPBE are on r²SCAN's structures, scaled evenly to each method's own bulk volume. The plane waves fade out smoothly around 450 eV in r²SCAN, 450 eV in PBEsol and 450 eV in RPBE. The boundary's energy is the excess over the perfect crystal, on the same k-points in the plane, so that much of their error cancels.", "method_of_the_resistance": "Landauer transmission at zero bias between two semi-infinite perfect crystals, from plane-wave PAW DFT in our DFT code, in r²SCAN, PBEsol and LAK (the meta-GGA of Lebeda, Aschebrock and Kümmel), all on one structure. The junction's potential comes from a slab of 505 atoms, with about 15 Å or more of each crystal, k-points that span 38 Å or more, a Gaussian smearing of 0.1 eV and no search for lower electronic states. Each crystal's potential comes from a bulk run of its own. The plane waves fade out smoothly around 450 eV in r²SCAN, 300 eV in PBEsol and 570 eV in LAK. The conductance per area, G, is averaged over the electrons' energies at 300 K, with the atoms at rest, and is summed over 34 inequivalent k-points in r²SCAN, on a fixed mesh of 8×8. With G₁ and G₂ the perfect crystals' ballistic conductances, the specific resistance is 1/G − (1/G₁ + 1/G₂)/2, a formula that takes the arriving electrons' directions to be randomised. 1 fΩ m² is 10⁻¹⁵ Ω m². The junction is one boundary of the periodic cell, cut midway to the next on each side, and not relaxed again. The program's second, refined self-consistent run was left out.", "structure_found_by": "Learned potentials only proposed the structures. 2 independent searches, and one more from their best, made 1,490 trials on the learned NEP89 and PET-MAD-XS, many with annealing, that varied the grains' slide and the boundary's number of atoms. The learned PET-MAD ranked the best. r²SCAN relaxed 5 candidates, and this is the lowest that ended soundly, as the relaxation's mesh ranked them. No larger repeat was tried, and the search kept the boundary to a layer about 10 Å thick.", "tests": "These tests began from our usual meshes, which have a single layer of k-points along the normal. We tested one randomly drawn high-angle boundary in each of nine conductors, in r²SCAN. Grains about 1.7 times as thick changed the energy by at most 3%. Outside MoSi2, they changed the resistance by 4% in Cu and by under 2% in the rest. In six, 18 Å of each crystal in place of 11, and a finer sum over k-points, each changed the resistance by under 1%. MoSi2's changed by 7% with a longer slab and by 2% with a finer sum. Searches twice as long, from other seeds, changed the energy by at most 1.9% for eight boundaries in elemental metals and eight in compounds, but two of their resistances by 5 and 9%. For one boundary each in CoAl, RhAl, IrAl, NiSi and NiSi2, 22 Å of each crystal in place of 15 changed the resistance by at most 0.4%, though a crystal's potential had strayed by up to 0.5 eV. On 15 ordered grain boundaries in 11 conductors, 25 Å of each crystal in the slab changed the resistance by at most 0.5%. As a second code, SIESTA with TBtrans repeated 21 of our smaller general boundaries and faults in PBEsol, on the same structures and by the same formula. Of those, 9 had guests, and all were drawn at random. Our DFT code's whole resistance differed from SIESTA's by a median 0.9%, and by at most 19%.", "lab_check": "This method missed its lab check. As a share of what measured polycrystals show for each boundary crossed, which is itself uncertain by up to twofold, the median resistance of three to five clean general boundaries was about 110% in Al, 30% in Cu and 30% in Ni. Against less certain measurements it was about 110% in Ag, 50% in Au and 90% in Mo. In Zn the search gave too few boundaries to compare. Earlier studies by this method missed too, as real boundaries in bulk metals resisted more than the calculated ones. These energies haven't been compared with measurements.", "geometry": {"chosen": "At random, from the boundaries with unlike planes on the two sides that fit a small periodic cell, are turned by over 15° and lie over 10° from a symmetric one, leaving out those near Σ3 to Σ11. It stands for a general boundary, but isn't a draw from a real film's.", "lower grain": {"plane": "(13 -11 3)", "along_x": "[-1 -2 -3]"}, "upper grain": {"plane": "(7 13 -9)", "along_x": "[-2 -1 -3]"}, "disorientation_deg": 22.6, "that_smallest_equivalent_rotation's_axis_from_the_boundary's_normal_deg": 41, "sigma": 13, "largest_strain_of_either_grain_in_the_plane_percent": 0.0, "r²SCAN_lattice_constants_A": [3.151, 3.151, 3.151]}, "energy_J_m2": {"r²SCAN": 2.13, "PBEsol": 2.06, "RPBE": 1.9}, "resistance": {"r²SCAN": {"specific_resistance_fOhm_m2": 0.901, "conductance_per_fOhm_m2": 0.5736, "perfect_crystal's_ballistic_conductance_per_fOhm_m2": {"lower grain": 1.18, "upper grain": 1.2}, "percent_of_channels_reflected": {"lower grain": 51.2, "upper grain": 52.1}, "percent_that_must_reflect_for_want_of_a_channel_at_the_same_wavevector_of_this_cell": {"lower grain": 2.0, "upper grain": 4.0}, "change_in_the_resistance_on_every_other_k_point_percent": -2.1}, "PBEsol": {"specific_resistance_fOhm_m2": 0.864, "conductance_per_fOhm_m2": 0.596, "perfect_crystal's_ballistic_conductance_per_fOhm_m2": {"lower grain": 1.22, "upper grain": 1.24}, "percent_of_channels_reflected": {"lower grain": 51.0, "upper grain": 51.9}, "percent_that_must_reflect_for_want_of_a_channel_at_the_same_wavevector_of_this_cell": {"lower grain": 2.0, "upper grain": 4.0}, "change_in_the_resistance_on_every_other_k_point_percent": -2.4}, "LAK": {"specific_resistance_fOhm_m2": 0.949, "conductance_per_fOhm_m2": 0.5479, "perfect_crystal's_ballistic_conductance_per_fOhm_m2": {"lower grain": 1.13, "upper grain": 1.15}, "percent_of_channels_reflected": {"lower grain": 51.5, "upper grain": 52.5}, "percent_that_must_reflect_for_want_of_a_channel_at_the_same_wavevector_of_this_cell": {"lower grain": 1.0, "upper grain": 4.0}, "change_in_the_resistance_on_every_other_k_point_percent": -1.2}}, "its_range_across_methods_as_percent_of_their_mean": 9.5, "resistivity_that_one_such_boundary_across_a_line_every_10_nm_would_add_uOhm_cm": {"r²SCAN": 9.01, "PBEsol": 8.64, "LAK": 9.49}, "resistance_over_that_of_a_wall_that_scatters_every_electron_at_random": {"r²SCAN": 1.1, "PBEsol": 1.1, "LAK": 1.1}, "copper_by_the_same_methods": {"of": "the same boundary", "specific_resistance_fOhm_m2": {"r²SCAN": 0.182, "PBEsol": 0.183, "LAK": 0.185}, "this_one's_over_that": {"r²SCAN": 5.0, "PBEsol": 4.7, "LAK": 5.1}}, "another_form_of_this_boundary": {"about": "In r²SCAN, the next form, as the relaxation's mesh ranked them.", "energy_J_m2": 2.14, "specific_resistance_fOhm_m2": 0.895}, "the_boundary": {"about": "In r²SCAN, against the perfect crystal with as many atoms. An atom is disturbed if its dozen or so nearest neighbours lie, as a root mean square, over 0.27 Å from their places on either side.", "repeat's_area_A2": 171.7, "excess_volume_A3_per_A2": 0.21, "disturbed_atoms_per_nm2": 34.4, "thickness_of_their_layer_A": 7.0, "change_in_pairs_within_3.8_A_per_nm2": {"Mo–Mo": -7.0}, "shortest_distances_A": {"Mo–Mo": {"here": 2.45, "in_the_bulk": 2.73}}, "roomiest_hole's_distance_to_its_atoms_A": {"here": 2.13, "in_the_bulk": 1.76}}, "structure": {"repeat_in_the_plane_A": [[11.7891, 0.0, 0.0], [-2.5262, 14.5609, 0.0]], "lower_crystal": {"fills_the_heights_below_A": 0.0, "vectors_A": [[-11.7891, 0.0, 0.0], [2.5262, -14.5609, 0.0], [0.0, -2.7271, 0.0911]], "atoms_A": [["Mo", -1.263, 8.644, -0.046]]}, "atoms_between_A": [["Mo", 10.528, 5.911, 0.042], ["Mo", 10.535, 3.179, 0.133], ["Mo", 10.53, 0.457, 0.226], ["Mo", 7.994, 12.297, 0.322], ["Mo", 7.996, 9.575, 0.404], ["Mo", 7.998, 6.844, 0.495], ["Mo", 8.003, 4.109, 0.588], ["Mo", 8.008, 1.377, 0.685], ["Mo", 5.477, 13.216, 0.769], ["Mo", 5.473, 10.494, 0.853], ["Mo", 5.473, 7.764, 0.95], ["Mo", 5.47, 5.038, 1.053], ["Mo", 5.473, 2.317, 1.146], ["Mo", 2.944, 14.148, 1.226], ["Mo", 2.948, 11.423, 1.312], ["Mo", 2.947, 8.69, 1.411], ["Mo", 2.944, 5.961, 1.517], ["Mo", 2.941, 3.249, 1.615], ["Mo", 2.941, 0.526, 1.693], ["Mo", 0.414, 12.35, 1.776], ["Mo", 0.422, 9.618, 1.861], ["Mo", 0.433, 6.882, 1.964], ["Mo", 0.431, 4.158, 2.061], ["Mo", 0.418, 1.434, 2.149], ["Mo", -2.115, 13.279, 2.24], ["Mo", 9.679, 10.556, 2.323], ["Mo", 9.687, 7.816, 2.4], ["Mo", 9.699, 5.075, 2.488], ["Mo", 9.693, 2.346, 2.585], ["Mo", 7.155, 14.186, 2.709], ["Mo", 7.152, 11.482, 2.79], ["Mo", 7.146, 8.752, 2.857], ["Mo", 7.154, 6.0, 2.943], ["Mo", 7.162, 3.278, 3.047], ["Mo", 7.17, 0.554, 3.137], ["Mo", 4.641, 12.395, 3.228], ["Mo", 4.627, 9.66, 3.298], ["Mo", 4.618, 6.926, 3.418], ["Mo", 4.622, 4.219, 3.545], ["Mo", 4.625, 1.5, 3.599], ["Mo", 2.099, 13.328, 3.657], ["Mo", 2.104, 10.587, 3.749], ["Mo", 2.1, 7.837, 3.89], ["Mo", 2.101, 5.132, 4.044], ["Mo", 2.098, 2.433, 4.093], ["Mo", -0.444, 14.25, 4.138], ["Mo", -0.437, 11.535, 4.228], ["Mo", -0.412, 8.795, 4.299], ["Mo", -0.385, 6.051, 4.405], ["Mo", -0.401, 3.317, 4.507], ["Mo", 11.35, 0.597, 4.609], ["Mo", 8.809, 12.464, 4.749], ["Mo", 8.826, 9.739, 4.767], ["Mo", 8.84, 6.98, 4.782], ["Mo", 8.859, 4.22, 4.895], ["Mo", 8.85, 1.479, 5.07], ["Mo", 6.316, 10.659, 5.234], ["Mo", 6.322, 13.351, 5.269], ["Mo", 6.306, 7.895, 5.273], ["Mo", 6.313, 5.184, 5.409], ["Mo", 6.345, 2.472, 5.489], ["Mo", 3.823, 14.308, 5.539], ["Mo", 3.789, 11.566, 5.612], ["Mo", 3.714, 8.79, 5.734], ["Mo", 3.768, 6.1, 5.979], ["Mo", 3.814, 0.694, 5.992], ["Mo", 3.788, 3.437, 6.057], ["Mo", 1.259, 12.483, 6.062], ["Mo", 1.245, 9.719, 6.212], ["Mo", 1.292, 1.599, 6.48], ["Mo", 1.26, 6.96, 6.529], ["Mo", -1.294, 13.466, 6.614], ["Mo", -1.248, 10.754, 6.644], ["Mo", -1.219, 8.021, 6.645], ["Mo", 1.269, 4.271, 6.689], ["Mo", 10.555, 5.216, 6.72], ["Mo", 10.465, 2.375, 6.917], ["Mo", 8.084, 6.134, 7.15], ["Mo", 8.055, 8.837, 7.159], ["Mo", 7.932, 14.292, 7.242], ["Mo", 7.948, 11.588, 7.394], ["Mo", 8.071, 3.363, 7.398], ["Mo", 5.306, 9.775, 7.464], ["Mo", 5.489, 7.182, 7.729], ["Mo", 3.072, 13.393, 7.761], ["Mo", 7.972, 0.569, 7.763], ["Mo", 5.601, 1.721, 7.835], ["Mo", 5.696, 4.478, 7.979], ["Mo", 2.832, 10.644, 8.029], ["Mo", 0.478, 14.405, 8.307], ["Mo", 2.86, 8.01, 8.396], ["Mo", 5.63, 12.275, 8.533], ["Mo", 3.245, 2.565, 8.575], ["Mo", 0.45, 11.638, 8.575], ["Mo", 3.198, 5.332, 8.706], ["Mo", 10.107, 6.973, 8.86], ["Mo", 9.841, 9.964, 8.909], ["Mo", 0.345, 1.335, 8.909], ["Mo", 10.867, 4.075, 8.924], ["Mo", 0.399, 8.836, 8.931], ["Mo", -1.768, 12.957, 9.22], ["Mo", 6.787, 9.523, 9.393], ["Mo", 7.483, 6.952, 9.607], ["Mo", 8.32, 4.472, 9.685], ["Mo", 9.281, 1.806, 9.698], ["Mo", 0.79, 5.914, 9.72], ["Mo", 4.964, 0.471, 9.893], ["Mo", 7.445, 13.795, 9.989], ["Mo", 3.276, 12.409, 10.05], ["Mo", 4.226, 9.779, 10.184], ["Mo", 1.502, 3.305, 10.268], ["Mo", 4.954, 7.141, 10.397], ["Mo", 8.236, 11.322, 10.532], ["Mo", 5.717, 4.584, 10.63], ["Mo", 2.353, 0.665, 10.741], ["Mo", 6.686, 2.106, 10.806], ["Mo", 0.729, 12.715, 10.902], ["Mo", 9.156, 8.608, 10.937], ["Mo", 1.641, 10.089, 10.938], ["Mo", 5.018, 14.094, 11.104], ["Mo", 10.015, 5.976, 11.16], ["Mo", 2.404, 7.461, 11.182], ["Mo", 10.849, 3.425, 11.345], ["Mo", 5.795, 11.509, 11.484], ["Mo", -0.135, 0.852, 11.537], ["Mo", 3.217, 4.866, 11.55], ["Mo", -1.816, 12.88, 11.882], ["Mo", 6.633, 8.865, 11.886], ["Mo", 4.085, 2.348, 11.925], ["Mo", -0.916, 10.304, 11.969], ["Mo", 7.441, 6.255, 12.115], ["Mo", -0.067, 7.727, 12.248], ["Mo", 8.306, 3.672, 12.282], ["Mo", 2.429, 14.297, 12.323], ["Mo", 9.154, 1.117, 12.503], ["Mo", 3.278, 11.692, 12.508], ["Mo", 0.756, 5.156, 12.619], ["Mo", 4.095, 9.105, 12.74], ["Mo", 7.452, 13.132, 12.836], ["Mo", 1.571, 2.555, 12.953], ["Mo", 4.901, 6.523, 12.995], ["Mo", 8.322, 10.544, 13.152], ["Mo", 5.766, 3.933, 13.262], ["Mo", -0.125, 14.529, 13.276], ["Mo", 9.184, 7.933, 13.437], ["Mo", 0.728, 11.92, 13.474], ["Mo", 6.637, 1.378, 13.532], ["Mo", 1.579, 9.348, 13.67], ["Mo", 10.01, 5.35, 13.682], ["Mo", 4.957, 13.364, 13.835], ["Mo", 10.843, 2.774, 13.925], ["Mo", 2.409, 6.773, 13.955], ["Mo", 5.788, 10.787, 14.135], ["Mo", 11.671, 0.211, 14.213], ["Mo", 3.249, 4.204, 14.277], ["Mo", 6.624, 8.18, 14.417], ["Mo", -1.792, 12.176, 14.476], ["Mo", 4.091, 1.636, 14.585], ["Mo", 7.46, 5.59, 14.671], ["Mo", -0.93, 9.597, 14.702], ["Mo", 2.412, 13.599, 14.865], ["Mo", 8.314, 3.021, 14.925], ["Mo", -0.083, 7.028, 14.984], ["Mo", 3.26, 11.017, 15.116], ["Mo", 9.153, 0.455, 15.19], ["Mo", 0.741, 4.439, 15.291], ["Mo", 4.094, 8.425, 15.374], ["Mo", 7.473, 12.431, 15.479], ["Mo", 1.576, 1.863, 15.592], ["Mo", 4.934, 5.839, 15.648], ["Mo", 8.32, 9.836, 15.75], ["Mo", -0.108, 13.835, 15.875], ["Mo", 5.774, 3.262, 15.921], ["Mo", 9.168, 7.258, 16.03], ["Mo", 0.734, 11.253, 16.114]], "upper_crystal": {"fills_the_heights_above_A": 16.159, "vectors_A": [[11.7891, 0.0, 0.0], [-2.5262, 14.5609, 0.0], [3.3683, 3.9933, 0.0911]], "atoms_A": [["Mo", 3.261, -3.308, 16.114]]}}, "run_times": ["r²SCAN relaxation of the bulk, in our DFT code (1 atoms): 6 s on 16 vCPUs (AMD EPYC).", "search for the boundary's low forms, on the learned potentials NEP89, PET-MAD-XS and PET-MAD, 3 runs: 2,884 to 3,031 s each on 32 vCPUs (AMD EPYC).", "r²SCAN relaxation of a form of the boundary, in our DFT code, 5 runs (347 to 349 atoms): 23 to 41 s each on one H100.", "r²SCAN single points of the grains' perfect crystals, in our DFT code (1 atoms): 7 s on one H100.", "r²SCAN single point of the bicrystal, in our DFT code, 2 runs (349 atoms): 174 s each on one H100.", "r²SCAN single points of the grains' perfect crystals, in our DFT code (1 atoms): 47 s on 16 vCPUs (Intel Xeon 6975P-C).", "PBEsol relaxation of the bulk, in our DFT code (1 atoms): 7 s on 16 vCPUs (AMD EPYC).", "PBEsol single point of the bicrystal, in our DFT code (349 atoms): 102 s on one H100.", "PBEsol single points of the grains' perfect crystals, in our DFT code (1 atoms): 22 s on 16 vCPUs (AMD EPYC).", "RPBE relaxation of the bulk, in our DFT code (1 atoms): 9 s on 16 vCPUs (AMD EPYC).", "RPBE single point of the bicrystal, in our DFT code (349 atoms): 101 s on one H100.", "RPBE single points of the grains' perfect crystals, in our DFT code (1 atoms): 27 s on 16 vCPUs (AMD EPYC).", "r²SCAN transmission in our DFT code, 2 runs (505 atoms): 971 to 991 s each on one H100.", "PBEsol transmission in our DFT code (505 atoms): 538 s on one H100.", "LAK transmission in our DFT code (505 atoms): 1,749 s on one H100."]}